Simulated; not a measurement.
{"formula": "Cu2F5", "space_group": "C2/c", "property": "band gap", "method": {"name": "HSE06, without phonons or spin–orbit coupling", "program": "dft", "known_error": "In our tests on 44 magnetic insulators of 3d metals, HSE06 missed the measured gap, mostly an edge of absorption, by 0.7 eV on average, and was usually too wide."}, "notes": ["HSE06 can hold up moments and open a false gap in a compound of more than divalent copper that is really a metal.", "Coordinates of k are in the reciprocal axes of the conventional cell.", "The remaining notes are on the crystal's structure and ground state.", "r²SCAN can choose the wrong magnetic order, or give one to a crystal that really has none."], "values": {"band_gap_eV": 1.16, "gap_type": "direct", "valence_top_at": "zone-boundary point k = (0, 0, 0.5)", "conduction_bottom_at": "zone-boundary point k = (0, 0, 0.5)", "least_direct_gap_eV": 1.16}, "structure": {"cell": {"a": 12.919, "b": 4.704, "c": 5.239, "beta": 103.03}, "sites": [["Cu", "8f", 0.1415, 0.247, 0.2843], ["F", "4e", 0, 0.1116, 0.25], ["F", "8f", 0.1089, 0.4272, 0.9606], ["F", "8f", 0.1974, 0.0714, 0.6209]], "relaxed_in": "r²SCAN", "starting_structure": "a calculated one from the Open Quantum Materials Database"}, "ground_state": {"method": "r²SCAN", "program": "dft", "energy_above_hull_meV_per_atom": 6, "band_gap_eV": 0.4, "magnetic_order": "antiferromagnetic"}, "run_times": {"this_property": ["HSE06 single point with band energies (14 atoms, 48 k-points, bands at 4 k-points, spin-polarised): 43 s on 16 vCPUs (AMD EPYC)."]}}